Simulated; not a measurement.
{"formula": "SrGa2O4", "space_group": "P2_1", "property": "point defect", "of": {"defect": "Mg on Ga's site", "site": ["Ga", "2a", 0.2942, 0.333, 0.8094]}, "method": {"name": "HSE06 supercell at one k-point, with the atoms held where r²SCAN left them after a search in PBEsol, and corrected for its size", "program": "VASP 6.6.1, with our DFT code for the band gap and the permittivities, and pydefect 0.10.1 for the correction"}, "notes": ["Only the nearest neighbours are listed, so longer bonds may be left out.", "The remaining notes are on the crystal's structure and ground state.", "The gap in r²SCAN is typically 20 to 30% too narrow, by our tests."], "caution": "Some of these results are doubtful; see the notes after them.", "values": {"host_band_gap_eV": 4.81, "stable_charges": null, "transition_levels": [{"charges": "+2/0", "above_valence_band_eV": null, "below_conduction_band_eV": null}, {"charges": "0/-1", "above_valence_band_eV": 1.28, "below_conduction_band_eV": 3.53}]}, "structure": {"cell": {"a": 5.316, "b": 8.984, "c": 8.496, "beta": 93.77}, "sites": [["Sr", "2a", 0.1964, 0, 0.0361], ["Sr", "2a", 0.2459, 0.008, 0.49], ["Ga", "2a", 0.1927, 0.6756, 0.3242], ["Ga", "2a", 0.2239, 0.6726, 0.7159], ["Ga", "2a", 0.2694, 0.3449, 0.2024], ["Ga", "2a", 0.2942, 0.333, 0.8094], ["O", "2a", 0.0627, 0.7931, 0.852], ["O", "2a", 0.0894, 0.4841, 0.7298], ["O", "2a", 0.0961, 0.7361, 0.5201], ["O", "2a", 0.1165, 0.1568, 0.7898], ["O", "2a", 0.3419, 0.4925, 0.3469], ["O", "2a", 0.3694, 0.4075, 0.0103], ["O", "2a", 0.3944, 0.8293, 0.2699], ["O", "2a", 0.4293, 0.1685, 0.2643]], "relaxed_in": "r²SCAN", "starting_structure": "a guess, made by putting other elements into another crystal's structure, and relaxing or resizing it with learned potentials"}, "ground_state": {"method": "r²SCAN", "program": "our DFT code", "energy_above_hull_meV_per_atom": 7, "magnetic_order": "none"}, "notes_on_the_results": {"notes": ["Charges from +3 to −1 were calculated, in a supercell of 56 atoms whose images lie 9.7 Å apart. There, at one mean-value k-point, away from Γ, VASP relaxed 21 defect structures with PBEsol, and then, with r²SCAN, the best at each charge that the defect held. A relaxation stops, often at its first step in the second functional, once it is predicted to gain under 4 meV more in the first or 8 meV in the second, and that gain is counted. One that runs out of steps may have up to 50 meV left. The size correction (after Kumagai and Oba) uses a static permittivity of 7.8 to 11.1 by axis. Of three sites it is on the one that is lowest at a charge of −1, by 0.04 and 0.09 eV in PBEsol. Its other charges were started only there, and on another site its levels may differ. Of the four sites that Ga has, only three were calculated.", "VASP then ran HSE06 on four of the defect's structures and on the perfect cell, with the atoms held. Those are the states that were stable in r²SCAN or might become so, and the hybrid hasn't tested any other charge. The valence-band top is the perfect cell's highest level, moved by r²SCAN's step from its k-point to the true top, and the gap of 4.8 eV is HSE06's by our DFT code.", "The study in r²SCAN has these doubts. The closed shell at a charge of +1 came out unstable beside a stable open one, from whose structure it wasn't started. So a lower form or spin of it may have been missed, and its energy and levels aren't settled. The hybrid ran only on its structures, so a level beside a charge of +1 isn't settled here either.", "As the Fermi level rises through the gap, the defect's charge seems to go from +2 to 0, then −1. (+2/0) isn't settled, and came out 0.29 eV above the valence-band top and 4.52 eV below the conduction-band bottom. It takes more than one electron at once (negative U), and there the charge +1 lies 0.13 eV higher. (0/−1) lies 1.28 eV above the valence-band top and 3.53 eV below the conduction-band bottom.", "Counting from the valence-band top, the study from r²SCAN's energies, in the same gap, has (+2/0) at 0.20 eV; (0/−1) at 1.39 eV. Not all of that study's levels are settled.", "At a charge of −1, it has 4 O at 1.90 to 1.95 Å, where Ga had 4 O at 1.84 Å. At a charge of 0, with one unpaired electron and 90% of the atoms' spin on two O, it has 4 O at 1.87 to 1.97 Å, where Ga had 4 O at 1.84 Å. At a charge of +2, with one unpaired electron and 90% of the atoms' spin on two O, it has 4 O at 1.87 to 2.02 Å, where Ga had 4 O at 1.84 Å, and lies 0.3 Å off the site, and one O atom has moved 2.5 Å off its site, and two O have formed a bond of 1.42 Å.", "At a charge of +2, HSE06 leaves a force of 2.4 eV/Å, net of any in the perfect cell, on an atom, so that state might gain up to some tenths of an eV by relaxing.", "That near the valence-band top, and at so high a charge, (+2/0) may not lie in the gap at all, given the error of the correction for the cell's size.", "HSE06 often makes so wide a gap too narrow, by a few tenths of an eV or, in the widest, by over 2 eV, so levels may lie further from one edge or both than is given, and one just inside the true gap may be missed.", "The remaining notes are on the crystal's structure and ground state.", "The crystal lies 7 meV per atom above another structure of this formula, one from the Materials Project in space group P2_1/c."], "on_the_method": {"known_error": "Only two deep acceptors' levels were checked, which were 0.06 and 0.13 eV deeper than measured."}}, "run_times": {"this_property": ["Our DFT code, r²SCAN single point (28 atoms, 24 k-points): 35 s on 4 vCPUs (Intel Xeon).", "Our DFT code, HSE06 single point (28 atoms, 16 k-points): 3.2 min on 16 vCPUs (Intel Xeon).", "Our DFT code, r²SCAN single point with band energies (28 atoms, 54 k-points, bands at 4 k-points): 11 s on 16 vCPUs (AMD EPYC).", "Our DFT code, r²SCAN DFPT Γ-point phonons, permittivity and Born charges with their ground state (28 atoms, 24 k-points, further k-points of its own for the field's response): 6.7 min on 16 vCPUs (Intel Xeon).", "pydefect, finite-size charge corrections, 25 runs: 2 to 3 s each on 4 vCPUs, summing to 61 s.", "Its runs, timed or not, include those on the perfect crystal, and the semilocal search for the defect's structures."]}}